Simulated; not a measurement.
{"formula": "FrLiCm2O4", "space_group": "Cmcm", "property": "relaxed structure and formation energy", "method": {"name": "r²SCAN", "program": "dft", "known_error": "On compounds of Pa to Cm in our tests, with or without rVV10, it missed over 50 measured formation enthalpies by 0.07 to 0.08 eV per atom and 147 volumes by 2.2% on average."}, "notes": ["DFT took every step of the relaxation. No distortion of lower symmetry was looked for, except any that an order of spins or orbitals brings, so the crystal may be unstable against one.", "The values with spin–orbit coupling rest on a further run, with no atom moved and the spins started along c. All the others leave it out. With Pa to Cm we haven't tested the coupling's effect on the formation energy against measurement, and it can differ much between functionals and between programs.", "The hull is built from a list of measured and predicted phases of these elements, in the same method. Most of those were relaxed by a learned potential and then loosely by DFT, which in a few left the potential's cell as it was.", "The density takes Cm's mass number as 247.", "A label such as O1 counts that element's sites, in the structure's order.", "Our list of phases has no other structure of this formula, so none was compared.", "Nearly all the compounds of Cm and Fr from which the hull is built are copies of like elements' compounds, so a missing competing phase is likelier than usual.", "Francium and curium have no stable isotopes, so this crystal is radioactive.", "Its gap is called direct or indirect in the zone of the magnetic cell, which is twice as large as the crystal's primitive cell and folds its bands.", "The gap in r²SCAN is typically 20 to 30% too narrow, by our tests.", "With spin–orbit coupling a gap in r²SCAN is usually too narrow, so it needn't be nearer the real one than the gap without.", "r²SCAN can choose the wrong magnetic order, or give one to a crystal that really has none."], "caution": "Some of these results are doubtful; see the notes after them.", "values": {"formation_energy_eV_per_atom": -2.787, "energy_above_hull_meV_per_atom": 0, "band_gap_eV": 2.79, "gap_is_direct": false, "least_direct_gap_eV": 2.89, "density_g_per_cm3": 9.76, "volume_Å3_per_atom": 16.75, "magnetic_order": "antiferromagnetic", "kind_of_order_is_decided_in_this_method": true, "net_moment_μB_per_formula_unit": 0.0, "formation_energy_with_spin_orbit_eV_per_atom": -2.775, "band_gap_with_spin_orbit_eV": 2.37, "dimensions_of_bonding": 3, "is_polar": false, "nearest_neighbours_Å": {"Li–O": 1.97, "Cm–O": 2.32, "Fr–O": 3.2}, "neighbours": {"Fr": "8 O (2 at 3.20, 2 at 3.22 and 4 at 3.24 Å) [1 more O at 3.55 Å]", "Li": "4 O (2 at 1.97 and 2 at 2.00 Å) [LiO₄, with angles of 99, 130 and 136°]", "Cm": "6 O (3 at 2.32, 1 at 2.37 and 2 at 2.55 Å)", "O1": "4 Cm at 2.55 Å and 2 Fr at 3.22 Å", "O2": "2 Li at 2.00 Å (130° apart), 2 Cm at 2.32 Å and 2 Fr at 3.20 Å", "O3": "1 Li at 1.97 Å, 3 Cm (2 at 2.32 and 1 at 2.37 Å) and 2 Fr at 3.24 Å"}, "shortest_distances_of_other_pairs_Å": {"Li–Cm": 3.0, "Fr–Li": 3.25, "Cm–Cm": 3.58, "Fr–Fr": 3.63, "Li–Li": 3.63}, "lowest_mixture_of_other_formulas": [{"formula": "FrCmO2", "space_group": "P6_3/mmc", "share_of_atoms": 0.5, "formation_energy_eV_per_atom": -2.594, "structure_is_by_analogy": true}, {"formula": "LiCmO2", "space_group": "P2_1/c", "share_of_atoms": 0.5, "formation_energy_eV_per_atom": -2.938, "structure_is_by_analogy": true}], "energy_above_that_mixture_meV_per_atom": -21}, "structure": {"cell": {"a": 3.631, "b": 12.376, "c": 11.932}, "sites": [["Fr", "4c", 0, 0.0977, 0.25], ["Li", "4c", 0, 0.8157, 0.25], ["Cm", "8f", 0, 0.366, 0.0567], ["O", "4a", 0, 0, 0], ["O", "4c", 0, 0.3844, 0.25], ["O", "8f", 0, 0.2441, 0.5968]], "relaxed_in": "r²SCAN", "before_relaxation": {"source": "a guess, made by putting other elements into another crystal's structure, with its cell estimated from like compounds, by learned potentials and a fit to DFT's volumes", "space_group": "Cmcm", "cell": {"a": 3.652, "b": 12.371, "c": 12.056}, "sites": [["Fr", "4c", 0, 0.0986, 0.25], ["Li", "4c", 0, 0.8168, 0.25], ["Cm", "8f", 0, 0.3654, 0.0572], ["O", "4a", 0, 0, 0], ["O", "4c", 0, 0.3898, 0.25], ["O", "8f", 0, 0.2471, 0.5986]]}}, "notes_on_the_results": {"notes": ["Through its 4 O, Li shares edges with 4 Cm, and corners with 2 Li (Li–O–Li 130°) and 2 Cm. Through its 6 O, Cm shares edges with 2 Li and 5 Cm, and corners with 1 Li and 3 Cm (Cm–O–Cm 169 to 180°). That count leaves out Fr.", "The formation energy is relative to bcc Fr (a calculated form, as the solid has never been made), bcc Li, antiferromagnetic distorted double hcp Cm and O₂ molecules.", "The relaxed crystal is itself among the listed phases, one built by analogy with a form of CsLiNd₂O₄.", "Its band edges weren't searched for again with spin–orbit coupling, so its gap with that may be too wide."]}, "run_times": {"relaxation_and_ground_state": ["r²SCAN single point, 6 runs (16 atoms, spin-polarised): from 59 s to 79 s (both of those: 48 k-points, light settings) on 4 vCPUs (Intel Xeon), summing to 6.7 min.", "r²SCAN single point, 11 runs (spin-polarised): from 20 s (32 atoms, 24 k-points, light settings) to 68 s (32 atoms, 96 k-points) on 16 vCPUs, summing to 6.8 min.", "r²SCAN relaxation, 2 runs (spin-polarised, 7 steps): 72 s (16 atoms, 40 k-points) and 8.1 min (32 atoms, 96 k-points) on 16 vCPUs (Intel Xeon).", "r²SCAN single point with band energies, 3 runs (32 atoms, spin-polarised): from 52 s (12 k-points, bands at 11 k-points) to 3.0 min (96 k-points, bands at 69 k-points) on 16 vCPUs (Intel Xeon), summing to 6.5 min.", "r²SCAN+SOC single point with band energies (32 atoms, 12 k-points, bands at 11 k-points): 9.7 min on 16 vCPUs (Intel Xeon).", "Together these used 9.1 vCPU-hours."]}}